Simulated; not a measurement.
{"formula": "Ni2NbAl", "space_group": "Fm-3m", "property": "surface energy and work function", "of": {"face": "(1 1 0)", "termination": "Ni2NbAl, with Ni2NbAl at 2.10 Å beneath it as cut"}, "method": {"name": "r²SCAN on a slab", "program": "dft", "known_error": "In our r²SCAN tests, work functions were 0.2 eV too low on average and up to 0.7 (37 faces of 16 crystals), and five elements' mean surface energies within 21% of measurement; compounds' are untested."}, "notes": ["The slab has no spin, so any moment that Ni would take up at the face is left out.", "The surface stress is rough: in our test on one face of a metal, it went from 0.8 to 1.9 N/m with the mesh and the thickness.", "The cut breaks 16.0 Nb–Al (2.97 Å), 16.0 Ni–Al (2.58 Å), 16.0 Ni–Nb (2.58 Å) and 16.0 Ni–Ni (2.97 Å) bonds per nm², for the two new faces together.", "The slab is bare and stoichiometric. A learned potential (PET-OMat) chose its cut and starting positions, from which r²SCAN relaxed it. A reconstruction may have been missed, and no other thickness was tried.", "The remaining notes are on the crystal's structure and ground state.", "A real form can lie above another if it is made at high pressure or temperature. DFT can also misrank two forms, as r²SCAN puts rutile above anatase, and hcp Co above bcc."], "values": {"surface_energy_J_per_m2": 2.09, "work_function_eV": 4.33, "tensile_surface_stress_averaged_over_directions_N_per_m": 3.0, "outer_atoms_move_out_from_slab_middle_A": {"Ni": -0.17, "Nb": 0.06, "Al": -0.01}}, "structure": {"cell": {"a": 5.948}, "sites": [["Ni", "8c", 0.25, 0.25, 0.25], ["Nb", "4a", 0, 0, 0], ["Al", "4b", 0.5, 0.5, 0.5]], "relaxed_in": "r²SCAN", "starting_structure": "a calculated one from the Materials Project", "slab": {"atoms": 28, "thickness_A": 14.7, "surface_cell": {"a": 4.21, "b": 5.95, "gamma": 90.0}}}, "ground_state": {"method": "r²SCAN", "program": "dft", "energy_above_hull_meV_per_atom": 19, "magnetic_order": "none"}, "notes_on_the_results": {"notes": ["The remaining notes are on the crystal's structure and ground state.", "The crystal lies 19 meV per atom above another structure of this formula, one from Alexandria in space group P6_3/mmc."]}, "run_times": {"this_property": ["The learned potential PET-OMat, first guess at the structure, which DFT may not use (4 atoms): 7 s on 4 vCPUs (Intel Xeon).", "The learned potential PET-OMat, screening and relaxations of candidate slabs, 3 runs (at most 112 atoms): from 33 s (1 face) to 81 s (7 faces) on 16 vCPUs (AMD EPYC), summing to 2.6 min.", "r²SCAN relaxation in a fixed cell, 5 runs (cell with vacuum): from 10 s (20 atoms, 81 k-points, 4 steps) to 47 s (40 atoms, 45 k-points, 5 steps) on 16 vCPUs (AMD EPYC), summing to 2.5 min.", "r²SCAN single point, 7 runs: from 13 s (20 atoms, 169 k-points, cell with vacuum) to 67 s (40 atoms, 91 k-points, cell with vacuum) on 16 vCPUs (AMD EPYC), summing to 4.1 min.", "r²SCAN single point, 3 runs (4 atoms): from 23 s (3,211 k-points) to 49 s (4,030 k-points) on 4 vCPUs (AMD EPYC), summing to 97 s.", "Together these used 2.6 vCPU-hours.", "These runs were for 5 cuts of its faces together."]}}